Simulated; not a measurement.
{"formula": "SiAs4Se8", "space_group": "F-43m", "property": "surface energy and band edges", "of": {"face": "(1 1 0)", "termination": "AsSe2, with SiAs2Se4 at 1.82 Å beneath it as cut"}, "method": {"name": "r²SCAN+rVV10 on a slab", "program": "dft"}, "notes": ["The cut parts a slightly buckled plane of atoms, and a face that ends in the whole plane can have very different values.", "The cut breaks 9.5 As–Se (2.89 Å) bonds per nm², for the two new faces together.", "The slab is bare and stoichiometric. A learned potential (PET-OMat) chose its cut and starting positions, from which r²SCAN+rVV10 relaxed it."], "caution": "Some of these results are doubtful; see the notes after them.", "values": {"surface_energy_J_per_m2": null, "ionisation_energy_eV": null, "electron_affinity_eV": null}, "structure": {"cell": {"a": 10.911}, "sites": [["Si", "4a", 0, 0, 0], ["As", "16e", 0.3853, 0.3853, 0.3853], ["Se", "16e", 0.1207, 0.1207, 0.1207], ["Se", "16e", 0.6193, 0.6193, 0.6193]], "relaxed_in": "r²SCAN+rVV10", "starting_structure": "a calculated one from the Open Quantum Materials Database", "slab": {"atoms": 39, "thickness_A": 11.6, "surface_cell": {"a": 7.72, "b": 10.91, "gamma": 90.0}}}, "ground_state": {"method": "r²SCAN+rVV10", "program": "dft", "energy_above_hull_meV_per_atom": 49, "magnetic_order": "none"}, "notes_on_the_results": {"notes": ["More than 3.5 Å below the face, neighbouring atoms move 0.6 Å against each other as the slab relaxes, so it may no longer be a piece of this crystal. So its figures are unreliable, and none is given as a value.", "The remaining notes are on the crystal's structure and ground state.", "At its size, the gap in r²SCAN+rVV10 is typically 20 to 40% too narrow, by our tests, and can be under half the real one."], "on_the_method": {"known_error": "None applies, since it gives no value."}}, "run_times": {"this_property": ["The learned potential PET-OMat, first guess at the structure, which DFT may not use (13 atoms): 7 s on 4 vCPUs (AMD EPYC).", "The learned potential PET-OMat, screening and relaxations of candidate slabs, 3 runs (at most 128 atoms): from 52 s (1 face) to 2.9 min (7 faces) on 16 vCPUs, summing to 6.4 min.", "r²SCAN+rVV10 relaxation in a fixed cell (26 atoms, 9 k-points, cell with vacuum, 6 steps): 41 s on 4 vCPUs (Intel Xeon 6975P-C).", "r²SCAN+rVV10 relaxation in a fixed cell, 4 runs (9 k-points, cell with vacuum): from 24 s (39 atoms, 5 steps) to 3.3 min (78 atoms, 7 steps) on 16 vCPUs (AMD EPYC), summing to 6.4 min.", "r²SCAN+rVV10 single point, 6 runs: from 24 s (26 atoms, 9 k-points, cell with vacuum) to 4.6 min (52 atoms, 16 k-points, cell with vacuum) on 4 vCPUs, summing to 9.5 min.", "r²SCAN+rVV10 single point, 5 runs (cell with vacuum): from 23 s (39 atoms, 16 k-points) to 99 s (78 atoms, 16 k-points) on 16 vCPUs (AMD EPYC), summing to 5.0 min.", "r²SCAN+rVV10 single point with band energies, 2 runs (16 k-points, cell with vacuum): 31 s (39 atoms, bands at 10 k-points) and 4.5 min (78 atoms, bands at 15 k-points) on 16 vCPUs (AMD EPYC).", "r²SCAN+rVV10 single point with band energies (13 atoms, 4×4×4 k-mesh, bands at 1 k-point): 12 s on 4 vCPUs (AMD EPYC).", "HSE06 single point (13 atoms, 4×4×4 k-mesh): 27 s on 16 vCPUs (AMD EPYC).", "HSE06 single point, 2 runs (9 k-points, cell with vacuum): 40 s (26 atoms) and 9.8 min (52 atoms) on 16 vCPUs (AMD EPYC).", "Together these used 9.7 vCPU-hours.", "These runs were for 3 cuts of its faces together."]}}